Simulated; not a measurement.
{"formula": "MgCdTe2", "space_group": "Pmc2_1", "property": "phonon spectrum", "method": {"name": "harmonic phonons by finite displacements in r²SCAN+rVV10", "program": "The DFT code for the forces and phonopy 4.13 for the interpolation, with our own scripts for the force constants and sums", "known_error": "In our tests of r²SCAN on insulators without moments, the highest optical frequency at Γ, without any longitudinal shift, was typically 1.3% from the measured one (91 crystals) and the entropy at 298 K 1.2% (62), with nine in ten within about 6 and 4%, but one soft polar mode was 30% too low."}, "notes": ["The force constants are from frozen waves at 12 distinct wavevectors, on a superlattice that is at least 14 Å across.", "The LO–TO splitting is from Born charges and ε∞ found by perturbation theory with r²SCAN.", "The optical frequencies at Γ are without the shift of the longitudinal modes.", "The sums over the modes are given whether or not the crystal survives to each temperature, and leave out anharmonicity and thermal expansion.", "An instability between the calculated wavevectors could be missed, as could a weak one to a uniform strain.", "The Debye temperature is that of a Debye spectrum with the same mean frequency, and can lie far from the usual one, which rests on the sound waves.", "The dispersion's lines are in the reciprocal axes of the conventional cell, and run from Γ up to the wave that doubles the primitive cell. A point with * is interpolated, which is least sure for the lowest branches, and can make a real mode imaginary. At ζ = 0 the longitudinal modes have their shift for that direction.", "Wavevectors q are in the reciprocal axes of the conventional cell.", "The values leave out spin–orbit coupling.", "The remaining notes are on the crystal's structure and ground state.", "The gap in r²SCAN+rVV10 is typically 20 to 30% too narrow, by our tests.", "With spin–orbit coupling a gap in r²SCAN+rVV10 is usually too narrow, so it needn't be nearer the real one than the gap without."], "structure": {"cell": {"a": 4.588, "b": 7.908, "c": 7.498}, "sites": [["Mg", "2a", 0, 0.1665, 0], ["Cd", "2b", 0.5, 0.3332, 0.4986], ["Te", "2a", 0, 0.1639, 0.6283], ["Te", "2b", 0.5, 0.3293, 0.1211]], "relaxed_in": "r²SCAN+rVV10", "starting_structure": "a calculated one from the Alexandria database"}, "values": {"has_imaginary_modes": false, "highest_frequency_cm-1": 280, "optical_frequencies_at_gamma_cm-1": [28, 31, 37, 43, 50, 60, 101, 119, 122, 134, 139, 140, 142, 146, 146, 241, 246, 246, 250, 253, 259], "highest_longitudinal_frequency_at_gamma_cm-1": 280, "frequencies_at_zone_boundary_cm-1": {"q = (0, 1/2, 0)": [24, 26, 28, 33, 41, 45, 54, 61, 66, 77, 113, 116, 139, 139, 139, 141, 148, 157, 240, 244, 246, 246, 256, 280], "q = (0, 0, 1/2)": [26, 26, 26, 26, 41, 41, 42, 42, 80, 80, 118, 118, 139, 139, 142, 142, 150, 150, 245, 245, 248, 248, 270, 270], "q = (1/2, 1/2, 0)": [28, 34, 37, 43, 46, 52, 60, 67, 102, 107, 121, 123, 136, 138, 142, 144, 146, 149, 238, 242, 243, 251, 254, 265], "q = (0, 1/2, 1/2)": [33, 33, 41, 41, 44, 44, 51, 51, 86, 86, 100, 100, 139, 139, 145, 145, 152, 152, 244, 244, 246, 246, 270, 270], "q = (1/2, 1/2, 1/2)": [33, 33, 39, 39, 41, 41, 50, 50, 117, 117, 121, 121, 141, 141, 143, 143, 145, 145, 236, 236, 256, 256, 262, 262], "q = (1/2, 0, 1/2)": [34, 34, 42, 42, 51, 51, 63, 63, 111, 111, 116, 116, 140, 140, 142, 142, 149, 149, 237, 237, 253, 253, 258, 258], "q = (1/2, 0, 0)": [41, 42, 50, 55, 55, 56, 63, 67, 96, 100, 117, 120, 134, 138, 140, 144, 150, 152, 238, 241, 243, 248, 252, 258]}, "dispersion_cm-1": {"(ζ, 0, 0)": {"ζ = 0": [0, 0, 0, 28, 31, 37, 43, 50, 60, 101, 119, 122, 134, 139, 142, 146, 146, 152, 241, 246, 250, 253, 259, 267], "ζ = 1/8*": [14, 14, 30, 35, 37, 48, 52, 52, 60, 101, 116, 120, 134, 140, 143, 145, 146, 153, 241, 247, 247, 251, 256, 267], "ζ = 1/4": [26, 28, 41, 48, 51, 52, 60, 65, 69, 103, 115, 115, 134, 138, 143, 145, 148, 154, 240, 242, 243, 251, 253, 265], "ζ = 3/8*": [37, 39, 47, 52, 56, 56, 62, 68, 85, 108, 111, 118, 136, 138, 140, 144, 150, 153, 239, 240, 243, 248, 253, 261], "ζ = 1/2": [41, 42, 50, 55, 55, 56, 63, 67, 96, 100, 117, 120, 134, 138, 140, 144, 150, 152, 238, 241, 243, 248, 252, 258]}, "(0, ζ, 0)": {"ζ = 0": [0, 0, 0, 28, 31, 37, 43, 50, 60, 102, 119, 122, 134, 139, 140, 145, 146, 154, 241, 245, 246, 250, 255, 280], "ζ = 1/8*": [7, 8, 19, 28, 35, 38, 43, 48, 61, 99, 117, 122, 135, 139, 140, 145, 146, 154, 241, 245, 246, 249, 255, 280], "ζ = 1/4*": [15, 15, 28, 36, 39, 42, 44, 46, 63, 92, 115, 121, 136, 139, 140, 143, 146, 156, 241, 245, 246, 248, 255, 280], "ζ = 3/8*": [21, 23, 28, 38, 40, 45, 50, 54, 65, 84, 113, 118, 138, 139, 140, 142, 147, 157, 240, 244, 246, 247, 255, 280], "ζ = 1/2": [24, 26, 28, 33, 41, 45, 54, 61, 66, 77, 113, 116, 139, 139, 139, 141, 148, 157, 240, 244, 246, 246, 256, 280]}, "(0, 0, ζ)": {"ζ = 0": [0, 0, 0, 28, 31, 37, 43, 50, 61, 101, 119, 122, 136, 139, 140, 142, 146, 155, 244, 245, 246, 253, 259, 272], "ζ = 1/8*": [8, 8, 21, 28, 31, 38, 43, 48, 58, 102, 116, 122, 137, 139, 140, 142, 146, 155, 245, 245, 246, 253, 260, 272], "ζ = 1/4*": [15, 16, 29, 30, 39, 40, 43, 44, 55, 103, 113, 121, 139, 140, 140, 142, 147, 153, 245, 246, 246, 251, 263, 272], "ζ = 3/8*": [22, 22, 28, 29, 40, 41, 43, 44, 63, 94, 115, 120, 139, 139, 141, 142, 149, 152, 245, 245, 247, 250, 267, 272], "ζ = 1/2": [26, 26, 26, 26, 41, 41, 42, 42, 80, 80, 118, 118, 139, 139, 142, 142, 150, 150, 245, 245, 248, 248, 270, 270]}}, "density_of_states": {"bin_width_cm-1": 20, "percent_of_modes": [1, 12, 18, 5, 3, 10, 7, 18, 0, 0, 0, 4, 16, 5]}, "mean_frequency_cm-1": 130, "mean_frequency_by_element_cm-1": {"Mg": 228, "Cd": 94, "Te": 100}, "debye_temperature_of_the_mean_frequency_K": 250, "widest_gap_cm-1": 79, "branch_groups": [{"branches": 12, "range_cm-1": [0, 123], "kinetic_energy_percent": {"Te": 67, "Cd": 27}}, {"branches": 6, "range_cm-1": [133, 157], "kinetic_energy_percent": {"Te": 53, "Cd": 46}}, {"branches": 6, "range_cm-1": [236, 280], "kinetic_energy_percent": {"Mg": 88, "Te": 12}}], "zero_point_energy_meV_per_atom": 24.2, "vibrational_free_energy_meV_per_atom": {"50 K": 22, "100 K": 15, "200 K": -13, "298 K": -52, "600 K": -215, "1000 K": -492}, "vibrational_entropy_J_per_K_mol_atoms": {"50 K": 8.8, "100 K": 19.1, "200 K": 33.5, "298 K": 42.8, "600 K": 59.8, "1000 K": 72.5}, "isochoric_heat_capacity_J_per_K_mol_atoms": {"50 K": 11.4, "100 K": 18.2, "200 K": 22.7, "298 K": 23.9, "600 K": 24.7, "1000 K": 24.8}, "isochoric_specific_heat_at_298_K_J_per_g_K": 0.244, "mean_on_site_force_constant_N_per_m": {"Mg": 80, "Cd": 76, "Te": 99}, "rms_displacement_along_one_axis_at_298_K_Å": {"Mg": 0.146, "Cd": 0.155, "Te": 0.134}, "rms_displacement_along_one_axis_at_0_K_Å": {"Mg": 0.064, "Cd": 0.049, "Te": 0.044}, "rms_displacement_by_axis_at_298_K_Å": {"Mg": {"a": 0.145, "b": 0.146, "c": 0.147}, "Cd": {"a": 0.152, "b": 0.155, "c": 0.157}, "Te": {"a": 0.133, "b": 0.134, "c": 0.134}}}, "ground_state": {"method": "r²SCAN+rVV10", "program": "dft", "energy_above_hull_meV_per_atom": 4, "magnetic_order": "none"}, "notes_on_the_results": {"notes": ["The zone's boundary is listed only where a wave doubles the cell. The softest mode there has 53% of its kinetic energy on Te and 46% on Cd, and moves the atoms mostly along a. Cd moves furthest."]}, "run_times": {"this_property": ["r²SCAN+rVV10 single point (8 atoms, 128 k-points): 38 s on 4 vCPUs (AMD EPYC).", "r²SCAN+rVV10 single point, 88 runs: from 10 s (8 atoms, 128 k-points) to 2.0 min (32 atoms, 32 k-points) on 16 vCPUs (AMD EPYC), summing to 57 min.", "r²SCAN DFPT permittivity and Born charges with their ground state (8 atoms, 54 k-points, 128-point k-mesh for the density and further k-points of its own for the field's response): 57 s on 16 vCPUs (AMD EPYC).", "phonopy, phonon spectrum and thermal properties from given force constants (8 atoms): 1 s on 4 vCPUs (Intel Xeon).", "phonopy, phonon density of states from given force constants (8 atoms): 3 s on 4 vCPUs (Intel Xeon).", "phonopy, phonon dispersion from given force constants (8 atoms): 2 s on 4 vCPUs (Intel Xeon).", "Together these used 16 vCPU-hours."]}}